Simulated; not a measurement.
{"formula": "La6Co2In", "space_group": "Immm", "property": "relaxed structure and formation energy", "method": {"name": "r²SCAN", "program": "dft", "known_error": "On alloys and other crystals with few anions or none in our tests, it missed measured formation enthalpies by 0.05 eV per atom and volumes by 1.5% on average. Its competing phases and elements may have used any of our builds. Put on one zero, their energies agreed within 0.13 meV per atom in nine of ten, but about one magnetic run in fifty ended in another state."}, "notes": ["A learned potential took the relaxation's first steps, and DFT finished it. No distortion of lower symmetry was looked for, except any that an order of spins or orbitals brings, so the crystal may be unstable against one.", "The hull is built from a list of measured and predicted phases of these elements, in the same method. Most of those were relaxed by a learned potential and then loosely by DFT, which in a few left the potential's cell as it was.", "In our tests the cohesive energies of 22 transition metals missed by 0.4 eV per atom on average, and a compound carries its elements' errors in proportion.", "The states at the Fermi level are averaged over about 0.1 eV.", "A label such as La1 counts that element's sites, in the structure's order.", "The formation energy is relative to double hcp La, ferromagnetic fcc Co (lower in r²SCAN than its usual form) and tetragonal In.", "Our list of phases has no other structure of this formula, so none was compared.", "r²SCAN puts the magnetic metals Cr, Fe and Co too low in energy beside many of their compounds, so one that has been made can seem unstable, most of all where that element is among its competing phases. In our tests, the formation energies of CoSb, Co₂P, Zr₂Co, HfCo₂, FeGe, FeSi and Cr₃Si lay about 0.1 to 0.2 eV per atom above measured ones, but those of Pt's alloys with Cr or Fe (CrPt₃, FePt, FePt₃ and Fe₃Pt) lay about as far below."], "structure": {"cell": {"a": 9.43, "b": 10.497, "c": 10.605}, "sites": [["La", "8l", 0, 0.2937, 0.2221], ["La", "8m", 0.1845, 0, 0.1681], ["La", "8n", 0.3025, 0.3282, 0], ["Co", "4g", 0, 0.2238, 0], ["Co", "4i", 0, 0, 0.3485], ["In", "2b", 0, 0.5, 0.5], ["In", "2d", 0.5, 0, 0.5]], "relaxed_in": "r²SCAN", "before_relaxation": {"source": "a calculated one from the Alexandria database", "space_group": "Immm", "cell": {"a": 9.509, "b": 10.386, "c": 10.63}, "sites": [["La", "8l", 0, 0.2953, 0.2268], ["La", "8m", 0.1842, 0, 0.1674], ["La", "8n", 0.3007, 0.327, 0], ["Co", "4g", 0, 0.2178, 0], ["Co", "4i", 0, 0, 0.3575], ["In", "2b", 0, 0.5, 0.5], ["In", "2d", 0.5, 0, 0.5]]}}, "values": {"formation_energy_eV_per_atom": -0.172, "energy_above_hull_meV_per_atom": 43, "cohesive_energy_eV_per_atom": 4.11, "band_gap_eV": 0.0, "states_at_fermi_level_per_eV_per_atom": 1.03, "unenhanced_sommerfeld_coefficient_mJ_per_K2_per_mol_of_atoms": 2.44, "density_g_per_cm3": 6.75, "volume_Å3_per_atom": 29.16, "magnetic_order": "none", "dimensions_of_bonding": 3, "is_polar": false, "nearest_neighbours_Å": {"La–Co": 2.47, "Co–In": 2.9, "La–In": 3.2}, "neighbours": {"La1": "2 Co at 2.47 and 3.36 Å, 2 In at 3.20 and 3.66 Å and 8 La at 3.59 to 3.86 Å", "La2": "3 Co (1 at 2.59 and 2 at 3.42 Å), 1 In at 3.47 Å and 10 La at 3.48 to 4.04 Å", "La3": "3 Co (2 at 3.05 and 1 at 3.06 Å), 2 In at 3.37 and 3.92 Å and 10 La at 3.61 to 4.04 Å", "Co1": "8 La (2 at 2.47, 2 at 3.06 and 4 at 3.42 Å, the nearest two 145° apart) and 1 In at 2.90 Å", "Co2": "8 La (2 at 2.59, 4 at 3.05 and 2 at 3.36 Å, the nearest two 85° apart) and 1 Co at 3.21 Å", "In1": "12 La (4 at 3.47, 4 at 3.66 and 4 at 3.92 Å) [icosahedron]", "In2": "2 Co at 2.90 Å (180° apart) and 8 La (4 at 3.20 and 4 at 3.37 Å)"}, "lowest_mixture_of_other_formulas": [{"formula": "La8CoIn3", "space_group": "P6_3mc", "share_of_atoms": 0.444, "formation_energy_eV_per_atom": -0.41, "structure_is_by_analogy": true}, {"formula": "La4Co", "space_group": "I4_1/amd", "share_of_atoms": 0.309, "formation_energy_eV_per_atom": -0.05, "structure_is_from": "Alexandria"}, {"formula": "LaCo", "space_group": "P6_3/mmc", "share_of_atoms": 0.247, "formation_energy_eV_per_atom": -0.07, "structure_is_from": "our own calculations"}], "energy_above_that_mixture_meV_per_atom": 43}, "notes_on_the_results": {"notes": ["No lower state came from starting with parallel or opposed spins. The first, coarse run had moments, which died in the relaxation."]}, "run_times": {"relaxation_and_ground_state": ["The learned potential PET-OMat, first guess at the structure, which DFT may not use (18 atoms): 10 s on 4 vCPUs (AMD EPYC).", "r²SCAN single point, 2 runs (18 atoms): 28 s (96 k-points, light settings) and 93 s (3×3×3 k-mesh, spin-polarised) on 4 vCPUs (AMD EPYC).", "r²SCAN single point, 10 runs: from 11 s (18 atoms, 128 k-points, light settings) to 2.0 min (36 atoms, 64 k-points, spin-polarised, light settings) on 16 vCPUs (AMD EPYC), summing to 9.1 min.", "r²SCAN relaxation, 2 runs (18 atoms, 72 k-points, spin-polarised): 70 s (8 steps) and 88 s (7 steps) on 16 vCPUs (AMD EPYC).", "r²SCAN single point with band energies (18 atoms, 96 k-points, bands at 107 k-points): 53 s on 16 vCPUs (AMD EPYC).", "Together these used 3.5 vCPU-hours."]}}